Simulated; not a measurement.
{"formula": "Zn2V2O7", "space_group": "C2/c", "property": "barrier to an ion's migration", "of": {"ion": "Zn", "charge": 2, "mechanism": "vacancy", "path": "the easiest that leads in all three directions"}, "method": {"name": "r²SCAN in a supercell, on paths from nudged elastic bands in the learned potential PET-MAD", "program": "The DFT code, with UPET 0.3.1 and ASE 3.30 for the paths", "known_error": "For doubly charged ions in crystals without moments we have compared only four barriers with measurements, which plain r²SCAN missed by 0.1 to 0.3 eV, three of them too low."}, "notes": ["The barrier is the least energy, above the lowest form of one isolated vacancy, at which the hops that were found join into one network in three directions. The energy to make the vacancy, its binding to other defects, and zero-point motion are left out.", "The supercell has 88 atoms and repeats every 10.1 Å, with the crystal's lattice held. The vacancy is made by removing Zn²⁺, against a uniform background charge, so no polaron goes with it.", "The potential's own values come from structures that the learned potential PET-MAD relaxed and DFT didn't. The potential was trained on r²SCAN, and has no notion of charge.", "Within one search, any second potential only recalculates the energies, with no atom moved, and its figures aren't given here.", "Fixed settings of the search for hops, unless a run says otherwise: BFGS relaxes the defect's forms to 0.015 eV/Å or for 150 steps, whichever comes first. A band starts with 5 to 9 images between its ends, and has springs of 1 eV/Å² and the improved tangent. FIRE moves it to 0.3 eV/Å or for 25 steps, and then, with its top image climbing and looser limits for the others, to 0.04 eV/Å or for 80 steps. A band that passes a resting place is split there. A top image that hasn't settled is then moved on its own, by BFGS. A hop is given up if its ends relax to other places, if over 0.12 eV/Å is left on its top image, or if an atom jumps over 2.2 Å between images. In a larger cell BFGS relaxes each form and saddle to 0.01 eV/Å or for 110 steps, with a saddle kept from moving along its band. Any band still running 120 minutes into the search is stopped, and so is any relaxation at 180 minutes.", "Fixed settings of DFT's correction of a hop: it takes up to 10 quasi-Newton steps, which start from the potential's force constants and move no atom over 0.2 Å. They end once the next is predicted to change the energy by under 0.02 eV, or 0.06 after the last that is allowed, and that change is added. A saddle whose first forces reach 0.15 eV/Å (rms) is also tested by a step off it, if any step is left.", "The remaining notes are on the crystal's structure and ground state.", "In our tests on thirteen oxides of pentavalent V, the gap in r²SCAN was from 13% narrower than the measured one to 30% wider, and more often wider."], "caution": "Some of these results are doubtful; see the notes after them.", "structure": {"cell": {"a": 7.47, "b": 8.262, "c": 10.1, "beta": 111.62}, "sites": [["Zn", "8f", 0.1773, 0.0744, 0.4791], ["V", "8f", 0.2436, 0.255, 0.7936], ["O", "4e", 0, 0.6879, 0.25], ["O", "8f", 0.1108, 0.096, 0.105], ["O", "8f", 0.2156, 0.2703, 0.3618], ["O", "8f", 0.2169, 0.4163, 0.1143]], "relaxed_in": "r²SCAN", "starting_structure": "a calculated one from the Materials Project"}, "values": {"barrier_in_all_three_directions_eV": 1.06, "hops_calculated_in_DFT": [{"between": "two Zn sites", "length_Å": 3.09, "saddle_above_the_lowest_form_eV": 0.86}, {"between": "two Zn sites", "length_Å": 4.4, "direction": "in the ac plane", "saddle_above_the_lowest_form_eV": 0.92}, {"between": "two Zn sites", "length_Å": 3.07, "saddle_above_the_lowest_form_eV": 1.06}], "neighbours_of_the_moving_ion": {"at_the_limiting_saddle": "3 O at 1.84 to 2.06 Å", "nearest_other_atom_there": "O at 2.60 Å", "nearest_O_there_had_they_not_moved": "1.59 to 2.22 Å", "nearest_O_when_it_is_on_its_lattice_site": "5 at 1.94 to 2.09 Å"}, "by_the_learned_potential_alone": {"barrier_in_all_three_directions_without_size_correction_eV": null, "energies_along_the_limiting_hop_without_size_correction_eV": [0.0, 0.26, 0.38, 0.48, 0.83, 1.02, 0.75, 0.29, 0.02], "limiting_hop_bows_by_Å": 1.2}}, "ground_state": {"method": "r²SCAN", "program": "dft", "energy_above_hull_meV_per_atom": 0, "magnetic_order": "none"}, "notes_on_the_results": {"notes": ["For the vacancy, DFT's energy is that of a structure which the potential relaxed and DFT didn't, since DFT's forces on it were already small.", "The barrier isn't corrected for the strain between the defect and its periodic copies, which is often worth 0.1 eV. The potential's correction, from a cell of 264 atoms (14.6 Å), wasn't applied, since its energies, on structures that it relaxed and DFT didn't, shift there against each other by up to 0.18 eV, which is more than strain would explain, so the cell's size may matter more than usual.", "On the potential's vacancy and saddle, r²SCAN found forces of 0.06 eV/Å (rms). Relaxing the saddle in r²SCAN moved atoms by up to 0.07 Å. That took 1 step for the saddle.", "The easiest path, which crosses the crystal along c, takes 0.92 eV, by a calculation that rests partly on structures which only the potential relaxed.", "The potential's own barrier has no value, since the top of a hop that may decide the barrier changes from 0.86 to 0.68 eV between supercells of 88 and 264 atoms. Taken as they stand, its energies give 1.02 eV in this supercell.", "The search follows a limited number of forms and hops, and can miss a lower path. Of 9 candidate hops, 4 were followed to a saddle."]}, "run_times": {"this_property": ["The learned potential PET-MAD, relaxations and nudged elastic bands for a vacancy's hops (87 atoms, at least 4 paths, minima and saddles relaxed again with 263 atoms): 13 min on 16 vCPUs (AMD EPYC).", "The learned potential PET-MAD, finite-difference Hessian to precondition DFT's steps, 4 runs (87 atoms): 69 to 88 s each on 4 vCPUs (AMD EPYC), summing to 5.4 min.", "r²SCAN single point, 7 runs (87 atoms, 1 k-point, charged cell): 22 to 36 s each on 4 vCPUs (AMD EPYC), summing to 3.5 min.", "Together these used 4.0 vCPU-hours."]}}